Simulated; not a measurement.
{"formula": "BaSiN2", "space_group": "Cmce", "property": "point defect", "of": {"defect": "interstitial Si"}, "method": {"name": "r²SCAN supercell at one k-point, searched from several starting structures in PBEsol, relaxed in VASP, given its energies by single points in our DFT code, corrected for its size, and set against HSE06's band edges", "program": "VASP 6.6.1 for the supercells' structures, with our DFT code for their energies, our DFT code for the band edges and the permittivity, and pydefect 0.10.1 for the correction", "known_error": "This sort of defect wasn't checked systematically, but donors' levels deeper than 0.1 eV were 0.4 eV from measured ones on average, and anion vacancies' 0.6 eV; formation energies were 0.5 eV off for Schottky and Frenkel pairs, nearly all in halides, and a like calculation of neutral oxygen vacancies was 0.8 eV off. All those tests but the oxygen vacancies' had VASP's energies for the supercells, and not our DFT code's. The cells weren't relaxed again in our DFT code, which would usually change the energies only slightly. A capture's relaxation and emission peak are more sensitive to that."}, "notes": ["Charges from +4 to 0 were calculated, in a supercell of 64 atoms whose images lie 9.9 Å apart. There, at one mean-value k-point, away from Γ, VASP relaxed 19 defect structures with PBEsol, and then, with r²SCAN, the best at each charge that the defect held. A relaxation stops, often at its first step in the second functional, once it is predicted to gain under 4 meV more in the first or 8 meV in the second, and that gain is counted. One that runs out of steps may have up to 50 meV left. The size correction (after Kumagai and Oba) uses a static permittivity of 14.2 to 15.8 by axis.", "N₂ is taken as no richer than at 1000 K and 1 bar, and all else is at 0 K.", "The remaining notes are on the crystal's structure and ground state.", "The gap in r²SCAN is typically 20 to 30% too narrow, by our tests."], "caution": "Some of these results are doubtful; see the notes after them.", "structure": {"cell": {"a": 5.612, "b": 11.447, "c": 7.594}, "sites": [["Ba", "8f", 0, 0.1639, 0.0639], ["Si", "8f", 0, 0.0487, 0.6402], ["N", "8e", 0.25, 0.4045, 0.25], ["N", "8f", 0, 0.1012, 0.4201]], "relaxed_in": "r²SCAN", "starting_structure": "a measured one from the Crystallography Open Database"}, "values": {"host_band_gap_eV": 4.12, "stable_charges": [4, 3, 2, 1, 0], "further_charges_may_be_stable": true, "transition_levels": [{"charges": "+4/+3", "above_valence_band_eV": 0.57, "below_conduction_band_eV": 3.55}, {"charges": "+3/+2", "above_valence_band_eV": 1.03, "below_conduction_band_eV": 3.09}, {"charges": "+2/+1", "above_valence_band_eV": 1.44, "below_conduction_band_eV": 2.68}, {"charges": "+1/0", "above_valence_band_eV": 2.61, "below_conduction_band_eV": 1.51}], "formation_energy_with_fermi_level_at_valence_band_top_eV": {"+4": 0.67, "+3": 1.24, "+2": 2.27, "+1": 3.71, "0": 6.33}, "formation_energy_with_fermi_level_in_mid_gap_eV": 5.77, "growth_for_these_energies": {"favours_the_defect": "most", "chemical_potentials_from_elements_at_0_K_eV": {"Si": -0.28}, "in_equilibrium_with": ["solid Ba₂Si₅N₈ from the Materials Project", "solid Ba₃Si₄ from the Materials Project"]}, "opposite_growth": {"chemical_potentials_from_elements_at_0_K_eV": {"Si": -3.04}, "in_equilibrium_with": ["N₂ gas at 1000 K and 1 bar", "solid Ba₁₂N₇ from our own calculations"], "adds_to_formation_energy_eV": 2.76}, "unpaired_electrons": {"+4": 0, "+3": 1, "+2": 0, "+1": 1, "0": 0}, "capture_of_a_carrier": {"charge_before": 0, "captures": "hole", "zero_phonon_line_eV": 2.61, "relaxation_energy_eV": 0.56, "mean_phonon_energy_meV": null, "huang_rhys_factor": null, "classical_barrier_to_nonradiative_capture_eV": null, "emission_peak_if_radiative_eV": 2.05, "emission_width_at_300_K_eV": 0.49}}, "ground_state": {"method": "r²SCAN", "program": "our DFT code", "energy_above_hull_meV_per_atom": 0, "magnetic_order": "none"}, "notes_on_the_results": {"notes": ["Aligned by the mean electrostatic potential, HSE06's valence-band top lies 0.57 eV below r²SCAN's, and its conduction-band bottom 0.21 eV above r²SCAN's, whose gap is 3.34 eV with the supercell's settings. Unless it is said below, a deep level stays put while those edges move, so its depth changes by that edge's shift.", "The formation energies and levels are from single points in our DFT code with r²SCAN, at the same k-point, on the structures that VASP relaxed: the perfect cell's and the defect's at charges of +4, +3, +2, +1 and 0. The elements' energies are our DFT code's too, as the chemical potentials are. The structures, the spins, the orbitals that decide which states count and the relaxation that follows a capture are VASP's. So are r²SCAN's own gap and band edges above.", "At a charge of +2, it has 3 N at 1.89 to 1.93 Å, and one Ba atom has moved 1.0 Å away from it. At a charge of +1, with one unpaired electron and 40% of the atoms' spin on one Si, it has 2 N at 1.77 to 1.93 Å. At a charge of +3, with one unpaired electron and 59% of the atoms' spin on one Si and one Ba, it has 3 N at 1.76 to 1.80 Å, and one Ba atom has moved 0.8 Å away from it. At a charge of +4, it has 3 N at 1.68 to 1.72 Å. At a charge of 0, it has 2 N at 1.88 Å, and one Ba atom has moved 1.2 Å away from it.", "From its element at 0 K, whatever else that would form, it costs 0.28 eV less.", "At a charge of 0 the defect can capture a hole from the valence-band top, which frees 2.61 eV. The atoms then rearrange, by 35.2 amu^½ Å in mass-weighted distance, and give 0.56 eV to phonons, so the emission peaks at 2.05 eV. Of that relaxation, 0.23 eV is the correction for the cell's size, mostly for the ions' polarisation beyond it. The motion and its forces are only those within the cell. An atom moves by 1.5 Å or more, so that distance is too long if a like site lies nearer. By the forces that set off that motion, the phonons' mean energy is 63 meV, and so the Huang–Rhys factor is 8.9. That makes the band 0.44 eV wide at half its height in the cold, and 0.49 eV at 300 K. The two states' parabolas cross 1.9 eV up, which is the classical barrier to capture without light. Any error in HSE06's gap passes into these energies. One pair of parabolas doesn't describe so long a move, so the phonons' energy, the Huang–Rhys factor and the barrier can't be trusted. In our tests in GaN, this method's emission peaks were 0.15 to 0.9 eV too low.", "No run was made at a negative charge, since the search stops where PBEsol shows no level of the defect's own for more electrons, so such a state isn't ruled out.", "The size correction reaches 2.8 eV, so the energy at a charge of +4 and +3 is less sure. The level (+4/+3) lies inside r²SCAN's own valence band, and would leave the gap if it moved with that edge to HSE06's. Each charge's spin was chosen at a k-point that splits degenerate levels, and in PBEsol unless another came close there, so a higher one may be the true one. Only its likeliest places were calculated, so a lower one may have been missed. Only the nearest neighbours are listed, so longer bonds may be left out. HSE06 often makes so wide a gap too narrow, by a few tenths of an eV or, in the widest, by over 2 eV, so levels may lie further from one edge or both than is given, and one just inside the true gap may be missed. The edges' error also passes into the formation energies of charged states, and of those with a shallow or localised carrier."]}, "run_times": {"this_property": ["Our DFT code, r²SCAN single point, 7 runs: from 7 s (16 atoms, 45 k-points) to 27 s (65 atoms, 1 k-point, spin-polarised, charged cell) on 4 vCPUs, summing to 2.2 min.", "Our DFT code, HSE06 single point with band energies (16 atoms, 32 k-points, bands at 4 k-points): 44 s on 16 vCPUs (AMD EPYC).", "Our DFT code, r²SCAN single point with band energies (16 atoms, 90 k-points, bands at 4 k-points): 12 s on 4 vCPUs (AMD EPYC).", "Our DFT code, r²SCAN DFPT Γ-point phonons, permittivity and Born charges with their ground state (16 atoms, 45 k-points, further k-points of its own for the field's response): 33 s on 16 vCPUs (AMD EPYC).", "pydefect, finite-size charge corrections, 20 runs: 2 to 3 s each on 4 vCPUs (AMD EPYC), summing to 56 s.", "Its runs, timed or not, include those on the perfect crystal, and any on an element, but not those behind its hull of competing phases."]}}